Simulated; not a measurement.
{"formula": "BaY2Si2O7F2", "space_group": "P-1", "property": "point defect", "of": {"defect": "Si vacancy", "site": ["Si", "2i", 0.2722, 0.9321, 0.218]}, "method": {"name": "HSE06 supercell at one k-point, with the atoms held where r²SCAN left them after a search in PBEsol, and corrected for its size", "program": "VASP 6.6.1, with our DFT code for the band gap and the permittivities, and pydefect 0.10.1 for the correction"}, "notes": ["At a charge of −2 or above, the vacancy's holes can bond the anions around it in many ways. So further starting structures brought those anions together, or moved one towards the empty site. The most promising new structures, if any, were also relaxed in r²SCAN, and count where it finds them clearly lower. A still lower one isn't ruled out.", "Only the nearest neighbours are listed, so longer bonds may be left out.", "The remaining notes are on the crystal's structure and ground state.", "The gap in r²SCAN is typically 20 to 30% too narrow, by our tests."], "caution": "Some of these results are doubtful; see the notes after them.", "values": {"host_band_gap_eV": 6.93, "stable_charges": [2, 1, 0, -2, -4], "transition_levels": [{"charges": "+2/+1", "above_valence_band_eV": 0.95, "below_conduction_band_eV": 5.98}, {"charges": "+1/0", "above_valence_band_eV": 1.57, "below_conduction_band_eV": 5.36}, {"charges": "0/-2", "above_valence_band_eV": 2.81, "below_conduction_band_eV": 4.12}, {"charges": "-2/-4", "above_valence_band_eV": 3.63, "below_conduction_band_eV": 3.3}]}, "structure": {"cell": {"a": 5.168, "b": 6.842, "c": 11.744, "alpha": 92.96, "beta": 102.14, "gamma": 111.48}, "sites": [["Ba", "2i", 0.094, 0.3803, 0.2497], ["Y", "2i", 0.1729, 0.2017, 0.624], ["Y", "2i", 0.3166, 0.1948, 0.9559], ["Si", "2i", 0.2722, 0.9321, 0.218], ["Si", "2i", 0.372, 0.7516, 0.5656], ["O", "2i", 0.0215, 0.2737, 0.7909], ["O", "2i", 0.1272, 0.8534, 0.5558], ["O", "2i", 0.1722, 0.0587, 0.1168], ["O", "2i", 0.2942, 0.554, 0.6399], ["O", "2i", 0.3171, 0.0689, 0.3476], ["O", "2i", 0.4253, 0.7027, 0.4395], ["O", "2i", 0.448, 0.1183, 0.7846], ["F", "2i", 0.2862, 0.8261, 0.9457], ["F", "2i", 0.346, 0.4817, 0.0705]], "relaxed_in": "r²SCAN", "starting_structure": "a measured one from the Crystallography Open Database"}, "ground_state": {"method": "r²SCAN", "program": "our DFT code", "energy_above_hull_meV_per_atom": 0, "magnetic_order": "none"}, "notes_on_the_results": {"notes": ["Charges from +2 to −4 were calculated, in a supercell of 84 atoms whose images lie 10.0 Å apart. There, at one mean-value k-point, away from Γ, VASP relaxed 58 defect structures with PBEsol, and then, with r²SCAN, the best at each charge that the defect held. A relaxation stops, often at its first step in the second functional, once it is predicted to gain under 4 meV more in the first or 8 meV in the second, and that gain is counted. One that runs out of steps may have up to 50 meV left. The size correction (after Kumagai and Oba) uses a static permittivity of 9.1 to 10.8 by axis. Of two sites it is on the one that is lowest at a charge of −4, by 0.06 eV in PBEsol. Its other charges were started only there, and on another site its levels may differ.", "VASP then ran HSE06 on seven of the defect's structures and on the perfect cell, with the atoms held. Those are the states that were stable in r²SCAN or might become so, and the hybrid hasn't tested any other charge. The valence-band top is the perfect cell's highest level, moved by r²SCAN's step from its k-point to the true top, and the gap of 6.9 eV is HSE06's by our DFT code.", "As the Fermi level rises through the gap, the defect's charge goes from +2 to +1, then 0, then −2, then −4. (+2/+1) lies 0.95 eV above the valence-band top and 5.98 eV below the conduction-band bottom. (+1/0) lies 1.57 eV above the valence-band top and 5.36 eV below the conduction-band bottom. (0/−2) lies 2.81 eV above the valence-band top and 4.12 eV below the conduction-band bottom. It takes more than one electron at once (negative U), and there the charge −1 lies 0.26 eV higher. (−2/−4) lies 3.63 eV above the valence-band top and 3.30 eV below the conduction-band bottom. It takes more than one electron at once (negative U), and there the charge −3 lies 0.26 eV higher.", "Counting from the valence-band top, the study from r²SCAN's energies, in the same gap, has (+2/+1) at 0.64 eV; (+1/0) at 1.74 eV; (0/−2) at 2.71 eV; (−2/−4) at 3.53 eV.", "At a charge of −4, its 4 nearest O (at first 1.61 to 1.67 Å away) move by 0.3 to 0.5 Å outwards. At a charge of −2, its 4 nearest O (at first 1.61 to 1.67 Å away) move by up to 0.7 Å outwards and 0.4 Å inwards, and two O have formed a bond of 1.49 Å. At a charge of 0, one O atom nearby moves 1.5 Å, into the empty site, and then has 2 O at 1.43 to 1.46 Å. At a charge of +1, with one unpaired electron and 83% of the atoms' spin on three O, one O atom nearby moves 1.6 Å, into the empty site, and then has 2 O at 1.34 to 1.41 Å. At a charge of +2, one O atom nearby moves 1.3 Å towards the site, and then has 2 O at 1.34 to 1.52 Å, while one other O atom moves 1.3 Å towards the site, and 4 atoms have between them formed 3 O–O bonds of 1.34 to 1.52 Å.", "At a charge of −1, HSE06 leaves a force of 1.4 eV/Å, net of any in the perfect cell, on an atom of a localised state that misses being stable by 0.26 eV, so that state might gain up to some tenths of an eV by relaxing.", "In the study in r²SCAN, the last hole at a charge of +2 is bound hardly more deeply, if at all, than one that traps itself in the perfect crystal, which gains 0.94 eV with its self-interaction avoided. So it may belong or pass to the host, and that charge may not be stable. HSE06 often makes so wide a gap too narrow, by a few tenths of an eV or, in the widest, by over 2 eV, so levels may lie further from one edge or both than is given, and one just inside the true gap may be missed."], "on_the_method": {"known_error": "This sort of defect wasn't checked systematically, but donors' levels deeper than 0.1 eV were 0.3 eV from measured ones on average, and anion vacancies' 0.5 eV."}}, "run_times": {"this_property": ["Our DFT code, r²SCAN single point (28 atoms, 30 k-points): 21 s on 4 vCPUs (Intel Xeon Platinum 8488C).", "Our DFT code, HSE06 single point with band energies (28 atoms, 18 k-points, bands at 1 k-point): 2.9 min on 16 vCPUs (AMD EPYC).", "Our DFT code, r²SCAN single point with band energies (28 atoms, 72 k-points, bands at 4 k-points): 14 s on 16 vCPUs (AMD EPYC).", "Our DFT code, r²SCAN DFPT Γ-point phonons, permittivity and Born charges with their ground state (28 atoms, 30 k-points, further k-points of its own for the field's response): 90 s on 16 vCPUs (AMD EPYC).", "pydefect, finite-size charge corrections, 54 runs: 2 to 5 s each on 4 vCPUs, summing to 2.1 min.", "Its runs, timed or not, include those on the perfect crystal, and the semilocal search for the defect's structures."]}}